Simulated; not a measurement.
{"material": "amorphous SiO₂/largely crystalline HfO₂ with an oxide layer of Ac, at 3.6×10¹⁴ cations/cm²", "family": "thinner and thicker dipole layers between amorphous silica and largely crystalline hafnia", "design": {"dopant": "Ac", "codopant": null, "share": 50, "cations": 4}, "added_cations_1e14_per_cm2": {"Ac": 3.63}, "method": "Learned potentials made this structure. NEP89 quenched the two films, and PET-MAD relaxed them, and then, with every mass set to 25 u, melted the middle of the stack at 5000 K, held it at 3200 K for 4.5 ps, cooled it to 1400 K in 9 ps and then to 100 K, and relaxed it. r²SCAN at 500 eV (PAW, Γ point, dipole correction) then relaxed it for up to 12 steps, towards 0.12 eV/Å. Atoms tagged 0 stayed where the potentials put them, and those tagged 2 moved as one body. The undoped stacks' and crystalline oxides' values were calculated beforehand in the DFT code, with the same PAW files. A threshold shift is the vacuum step of a blank, which is the same stack with a layer of HfO₂, less this stack's. The blank's layer has as many cations as this one. What HSE06 adds to the blank is taken from a blank with eight. No cell was tested for whether bonds still join the silica to the hafnia.", "check_against_measurements": "At this dose the method failed its check. With La, Al and Y, mean shifts from the blank were 0.165 V off, where predicting no shift gives 0.166, though the three came out in the measured order. From the stack with no layer, which wasn't the check's zero, they were 0.05 V off. The measured values were interpolated or scaled from other doses, and the other elements and quantities are unchecked at this one. No measured shift was compared for Ac.", "limits": "There is no silicon channel, gate metal or fixed charge, and the layer was put at the interface by hand. The potentials have no explicit long-range electrostatics. PET-MAD's energies favour large dipoles more than r²SCAN's do, so it probably exaggerates differences between layers. The slab's free faces can set its gap. The melt's height is fixed by an assumed volume for each oxide, which the added thickness mostly repeats.", "note": "This is one small glass. Its step scatters from glass to glass by 0.6 to 1.2 V, depending on the layer, so only the mean of many is a prediction. A state's shares are as the DFT code divides it among the atoms, and another division would give other shares.", "zero_of_the_shifts": "The blank only adds HfO₂ to HfO₂, which should shift nothing, yet its vacuum step lies 0.21 ± 0.05 V from that of the stack with no layer, for an unknown cause. So the zero of these shifts is unsure by about that much, and those from the blank were mostly more negative than the measured ones.", "threshold_shift_of_all_cells_V": {"mean": -0.321, "standard_error": 0.074, "cells": 128, "mean_from_the_stack_with_no_layer": -0.108}, "r2SCAN": {"vacuum_step_hafnia_less_silica_eV": -1.828, "slab_gap_eV": 4.143, "highest_filled_state_shares": {"O": 0.94, "Si": 0.03, "Hf": 0.0, "Ac": 0.02}, "lowest_empty_state_shares": {"O": 0.46, "Si": 0.0, "Hf": 0.52, "Ac": 0.02}, "threshold_shift_V": 0.486, "largest_force_left_eV_per_angstrom": 0.114, "dopants": {"Ac": {"effective_coordination_number": 5.22, "oxygen_bond_angstrom": 2.525, "share_of_its_oxygens_on_Si": 0.37, "share_of_its_oxygens_on_Hf": 0.74}}, "Si_O_Si_bridges": 43, "oxygens_on_one_Si": 10, "O_O_bonds": 0}, "structure_from_the_learned_potentials": {"cell_angstrom": [10.5, 10.5, 28.0], "elements": "O O O O O Si Si O Si Si Si O Si Si O O O Si O Si Si O O Si Si Si O O O O O Si O O O O O O O O Si O O O Si O O O O O O O O Si O O O Si Si O Si Si Si O Si O Si O O O O O Hf O O O Hf O Hf O O O O O O O Hf O O O Hf Hf O O O O Hf O O O O O O Hf Hf O Hf O Hf O O Hf O O Hf Hf O O Hf O Hf O Hf O Hf O Hf O O Hf O Hf O O Hf O O O O O O O Hf Hf O Ac O O Ac O O O Ac Ac", "tags": "1010110000001111001011010011000100110011101000010101110010110100101101102112222212121122122122212121111111122221112221122112111222121212212112111111111111", "positions_angstrom": [[10.155, 7.252, 10.63], [6.463, 9.793, 5.182], [6.72, 6.816, 14.645], [7.145, 3.904, 5.563], [4.794, 8.517, 14.023], [9.317, 0.748, 8.941], [5.062, 9.721, 6.02], [4.737, 3.018, 6.106], [2.286, 0.317, 6.1], [1.471, 7.931, 7.369], [6.609, 5.971, 8.456], [3.157, 4.156, 7.836], [3.298, 6.381, 11.266], [9.967, 5.777, 11.264], [1.298, 8.262, 8.979], [4.18, 5.226, 12.026], [5.326, 6.929, 8.081], [5.747, 4.28, 6.298], [2.384, 6.973, 12.432], [3.699, 2.698, 7.296], [0.346, 8.709, 10.241], [5.21, 3.306, 10.551], [3.79, 0.089, 5.464], [5.141, 3.967, 12.005], [8.681, 3.822, 6.131], [6.807, 9.943, 8.45], [9.804, 9.882, 9.674], [4.392, 7.487, 10.729], [4.597, 8.189, 5.911], [6.177, 4.528, 7.849], [0.676, 4.201, 8.475], [4.059, 2.299, 10.02], [8.748, 3.639, 7.751], [8.982, 10.395, 5.243], [0.681, 4.843, 11.87], [6.702, 6.304, 10.045], [1.889, 9.407, 6.812], [8.011, 6.479, 7.735], [9.758, 2.161, 9.678], [7.667, 0.73, 8.946], [2.184, 4.328, 9.133], [4.516, 2.015, 8.515], [4.5, 2.782, 12.979], [9.978, 0.842, 7.46], [9.97, 1.032, 5.844], [5.452, 10.163, 7.56], [8.366, 7.775, 5.42], [2.586, 3.017, 10.063], [2.732, 6.909, 7.117], [5.818, 0.578, 12.985], [0.962, 0.732, 5.236], [7.325, 9.354, 14.199], [4.026, 1.024, 11.037], [7.01, 0.44, 14.082], [9.45, 2.54, 5.484], [2.49, 1.681, 6.974], [6.606, 7.784, 12.168], [7.912, 9.303, 5.761], [6.004, 7.686, 10.638], [6.445, 8.99, 9.748], [9.066, 6.73, 6.475], [6.297, 8.159, 13.736], [4.341, 6.862, 6.771], [4.889, 5.607, 5.866], [4.343, 1.134, 12.626], [9.337, 5.275, 5.793], [9.724, 3.687, 9.048], [8.362, 1.297, 13.844], [0.046, 7.358, 6.805], [2.55, 5.674, 9.967], [9.247, 4.775, 10.168], [7.828, 9.237, 7.395], [9.653, 9.386, 21.278], [9.463, 7.574, 16.934], [6.877, 4.248, 15.375], [0.266, 0.636, 20.998], [6.984, 7.636, 22.369], [5.833, 2.386, 22.808], [4.394, 2.384, 21.288], [3.025, 9.377, 22.75], [9.55, 9.201, 18.962], [0.581, 5.886, 22.814], [1.988, 5.627, 18.25], [5.834, 5.889, 22.808], [6.625, 4.301, 12.468], [6.56, 1.172, 15.509], [6.985, 4.136, 22.374], [3.024, 5.881, 22.762], [3.894, 9.42, 19.068], [0.266, 4.134, 21.001], [9.65, 2.386, 21.28], [3.259, 7.493, 18.547], [2.988, 0.634, 20.803], [5.514, 4.134, 20.992], [3.025, 2.376, 22.767], [7.48, 2.758, 17.563], [9.652, 5.886, 21.277], [4.112, 5.295, 14.999], [0.581, 2.383, 22.818], [0.886, 5.842, 15.321], [9.584, 1.27, 16.361], [9.168, 3.89, 14.31], [4.325, 7.268, 16.909], [8.123, 2.574, 15.581], [0.29, 6.032, 17.27], [9.166, 5.994, 12.689], [0.487, 4.545, 13.828], [5.515, 7.632, 20.982], [4.396, 5.882, 21.287], [2.991, 7.622, 20.802], [8.272, 2.39, 22.746], [8.176, 7.692, 18.608], [2.128, 2.825, 17.687], [1.109, 0.409, 18.014], [1.733, 7.631, 22.387], [1.732, 4.131, 22.394], [8.241, 4.136, 20.789], [4.326, 5.905, 19.234], [7.665, 5.242, 13.749], [8.241, 0.64, 20.789], [6.982, 0.637, 22.371], [9.582, 5.892, 19.08], [3.01, 0.729, 18.599], [8.272, 9.387, 22.738], [3.373, 4.16, 18.711], [9.6, 2.56, 19.204], [0.178, 2.271, 17.649], [2.989, 4.124, 20.81], [0.582, 9.384, 22.815], [4.398, 9.382, 21.28], [0.926, 9.414, 11.578], [1.734, 0.632, 22.389], [0.77, 9.491, 15.198], [0.269, 7.637, 20.993], [8.281, 4.264, 18.624], [5.834, 9.386, 22.801], [8.273, 5.89, 22.741], [4.225, 2.292, 19.234], [8.243, 7.634, 20.786], [6.823, 8.91, 18.069], [7.166, 5.817, 17.955], [5.512, 0.636, 20.986], [0.102, 9.335, 17.101], [5.51, 5.692, 16.312], [3.137, 0.675, 13.572], [6.324, 0.634, 18.076], [4.107, 0.822, 17.004], [1.529, 7.998, 17.494], [0.676, 0.405, 13.335], [9.823, 4.151, 17.105], [4.706, 4.093, 17.253], [1.417, 2.919, 14.341], [2.816, 7.558, 14.645], [3.66, 2.766, 15.384]]}, "structure_after_r2SCAN": {"cell_angstrom": [10.5, 10.5, 28.0], "elements": "O O O O O Si Si O Si Si Si O Si Si O O O Si O Si Si O O Si Si Si O O O O O Si O O O O O O O O Si O O O Si O O O O O O O O Si O O O Si Si O Si Si Si O Si O Si O O O O O Hf O O O Hf O Hf O O O O O O O Hf O O O Hf Hf O O O O Hf O O O O O O Hf Hf O Hf O Hf O O Hf O O Hf Hf O O Hf O Hf O Hf O Hf O Hf O O Hf O Hf O O Hf O O O O O O O Hf Hf O Ac O O Ac O O O Ac Ac", "tags": "1010110000001111001011010011000100110011101000010101110010110100101101102112222212121122122122212121111111122221112221122112111222121212212112111111111111", "positions_angstrom": [[10.12, 7.313, 10.516], [6.463, 9.793, 5.182], [6.774, 6.917, 14.592], [7.145, 3.904, 5.563], [4.844, 8.622, 13.903], [9.294, 0.778, 8.928], [5.062, 9.721, 6.02], [4.737, 3.018, 6.106], [2.286, 0.317, 6.1], [1.471, 7.931, 7.369], [6.609, 5.971, 8.456], [3.157, 4.156, 7.836], [3.301, 6.386, 11.206], [9.972, 5.832, 11.12], [1.317, 8.298, 8.96], [4.174, 5.202, 11.916], [5.326, 6.929, 8.081], [5.747, 4.28, 6.298], [2.326, 6.919, 12.346], [3.699, 2.698, 7.296], [0.342, 8.762, 10.19], [5.247, 3.326, 10.459], [3.79, 0.089, 5.464], [5.213, 4.011, 11.899], [8.681, 3.822, 6.131], [6.807, 9.943, 8.45], [9.772, 9.908, 9.635], [4.403, 7.514, 10.727], [4.597, 8.189, 5.911], [6.177, 4.528, 7.849], [0.676, 4.201, 8.475], [4.059, 2.332, 9.999], [8.748, 3.639, 7.751], [8.982, 10.395, 5.243], [0.677, 4.836, 11.622], [6.701, 6.304, 10.034], [1.889, 9.407, 6.812], [8.011, 6.479, 7.735], [9.737, 2.184, 9.677], [7.647, 0.754, 8.922], [2.184, 4.349, 9.124], [4.516, 2.015, 8.515], [4.671, 2.79, 12.884], [9.978, 0.842, 7.46], [9.97, 1.032, 5.844], [5.452, 10.163, 7.56], [8.366, 7.775, 5.42], [2.59, 3.056, 10.072], [2.732, 6.909, 7.117], [5.881, 0.53, 12.752], [0.962, 0.732, 5.236], [7.413, 9.414, 14.062], [4.013, 1.04, 10.971], [7.063, 0.485, 13.862], [9.45, 2.54, 5.484], [2.49, 1.681, 6.974], [6.662, 7.739, 12.131], [7.912, 9.303, 5.761], [6.012, 7.687, 10.618], [6.463, 8.994, 9.744], [9.066, 6.73, 6.475], [6.34, 8.231, 13.665], [4.341, 6.862, 6.771], [4.889, 5.607, 5.866], [4.399, 1.147, 12.539], [9.337, 5.275, 5.793], [9.716, 3.705, 9.037], [8.386, 1.376, 13.569], [0.046, 7.358, 6.805], [2.578, 5.728, 9.874], [9.173, 4.835, 10.08], [7.828, 9.237, 7.395], [9.672, 9.455, 21.015], [9.479, 7.648, 16.699], [6.888, 4.334, 15.156], [0.285, 0.705, 20.736], [7.004, 7.704, 22.106], [5.852, 2.454, 22.545], [4.413, 2.453, 21.026], [3.044, 9.446, 22.488], [9.551, 9.268, 18.749], [0.6, 5.955, 22.551], [2.025, 5.699, 18.014], [5.853, 5.958, 22.545], [6.69, 4.442, 12.304], [6.588, 1.236, 15.262], [7.004, 4.205, 22.111], [3.043, 5.949, 22.499], [3.917, 9.503, 18.824], [0.286, 4.203, 20.739], [9.669, 2.455, 21.018], [3.277, 7.569, 18.298], [3.007, 0.703, 20.54], [5.532, 4.203, 20.729], [3.044, 2.445, 22.504], [7.525, 2.82, 17.318], [9.671, 5.955, 21.014], [4.149, 5.382, 14.772], [0.6, 2.452, 22.555], [0.918, 5.939, 15.127], [9.62, 1.381, 16.057], [9.185, 3.997, 14.114], [4.303, 7.356, 16.661], [8.128, 2.662, 15.33], [0.33, 6.126, 17.046], [9.294, 6.082, 12.607], [0.494, 4.685, 13.61], [5.534, 7.701, 20.72], [4.415, 5.951, 21.025], [3.01, 7.691, 20.54], [8.291, 2.458, 22.483], [8.195, 7.736, 18.348], [2.152, 2.886, 17.472], [1.098, 0.496, 17.779], [1.752, 7.7, 22.125], [1.751, 4.2, 22.131], [8.26, 4.205, 20.526], [4.357, 5.984, 18.986], [7.702, 5.381, 13.6], [8.26, 0.709, 20.526], [7.001, 0.705, 22.109], [9.618, 5.961, 18.848], [3.002, 0.816, 18.341], [8.291, 9.455, 22.476], [3.411, 4.234, 18.458], [9.661, 2.633, 18.948], [0.201, 2.36, 17.367], [3.008, 4.192, 20.547], [0.601, 9.452, 22.552], [4.417, 9.451, 21.017], [0.93, 9.481, 11.502], [1.753, 0.701, 22.127], [0.796, 9.599, 15.026], [0.288, 7.705, 20.731], [8.321, 4.333, 18.36], [5.852, 9.455, 22.539], [8.292, 5.958, 22.478], [4.257, 2.354, 18.982], [8.262, 7.702, 20.524], [6.847, 8.948, 17.816], [7.203, 5.879, 17.725], [5.53, 0.705, 20.724], [0.109, 9.414, 16.887], [5.507, 5.779, 16.078], [3.195, 0.78, 13.518], [6.319, 0.684, 17.835], [4.079, 0.866, 16.758], [1.539, 8.077, 17.28], [0.592, 0.595, 13.192], [9.854, 4.248, 16.867], [4.733, 4.165, 17.026], [1.341, 3.019, 14.142], [2.769, 7.781, 14.512], [3.622, 2.868, 15.174]]}, "run_times": ["melt and quench of 2 cells with the learned potential PET-MAD, 64 runs (154 atoms): 1,925 to 4,629 s each on 4 vCPUs (AMD EPYC, Intel Xeon).", "r²SCAN relaxation, 128 runs (154 atoms): 229 to 1,231 s each on 16 vCPUs (AMD EPYC, Intel Xeon).", "HSE06 single point, 4 runs (154 atoms): 626 to 1,275 s each on 16 vCPUs (AMD EPYC)."]}